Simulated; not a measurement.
{"series": "Loss of NiPr2 from M(NMe2)3(NiPr2) as a radical, in the gas", "what_changes": "the central atom, M", "about": "These values are gathered from the members' own records, and the series may have further members that aren't given here. A pair of members is compared in the methods that have both. The methods disagree on it if two put it in opposite orders, each by more than any stated margin, and it's otherwise too close to tell if one is within that margin. Signs are counted likewise. A percentage is null where the mean size is within the margin. Agreement between methods doesn't show that they're right.", "quantities": [{"quantity": "the reaction's enthalpy at 298 K, in kJ/mol", "methods_and_checks": [{"for": ["Ti(NMe2)3(NiPr2)", "Zr(NMe2)3(NiPr2)", "Hf(NMe2)3(NiPr2)"], "about": "Single points, in Gaussian bases, on PBE0-D3(BJ) structures, with shared vibrational and spin–orbit terms. CCSD(T) is in a triple-zeta basis, with MP2's correction to quadruple zeta. A member may never have been made. The check that follows covers only the members that are marked as within it. On 30 measured transition metals' bond enthalpies (nearly all to F, Cl or methyl, and none of them to Zr or Hf), ωB97M-V is off by a mean of 18 kJ/mol (4.8%), and passes the marks that were set beforehand."}, {"for": ["Si(NMe2)3(NiPr2)"], "about": "Single points, in Gaussian bases, on PBE0-D3(BJ) structures, with shared vibrational and spin–orbit terms. CCSD(T) is in a triple-zeta basis, with MP2's correction to quadruple zeta. A member may never have been made. The check that follows covers only the members that are marked as within it. On 36 measured main-group bond enthalpies (nearly all to H, halogens or alkyls, and none of them to Ga or In), ωB97M-V is off by a mean of 10 kJ/mol (3.1%), and passes the marks that were set beforehand."}], "members": [{"member": "Ti(NMe2)3(NiPr2)", "ωB97M-V": 316.0, "PBE0-D3(BJ)": 312.8, "r²SCAN-D4": 317.8, "ωB97M(2)": 341.5}, {"member": "Zr(NMe2)3(NiPr2)", "ωB97M-V": 374.2, "PBE0-D3(BJ)": 354.3, "r²SCAN-D4": 340.7, "ωB97M(2)": 375.3}, {"member": "Hf(NMe2)3(NiPr2)", "ωB97M-V": 399.7, "PBE0-D3(BJ)": 376.2, "r²SCAN-D4": 361.9, "ωB97M(2)": 402.7}, {"member": "Si(NMe2)3(NiPr2)", "ωB97M-V": 404.5, "PBE0-D3(BJ)": 369.2, "r²SCAN-D4": 348.7, "ωB97M(2)": 398.5, "CCSD(T)": 395.6}], "agreement": {"margin": 4.0, "all methods": {"on_each_member's_sign": {"agree": 4, "disagree": 0}, "on_each_pair's_order": {"agree": 5, "disagree": 1}}, "PBE0-D3(BJ) against ωB97M-V": {"on_each_member's_sign": {"agree": 4, "disagree": 0}, "on_each_pair's_order": {"agree": 5, "disagree": 1}, "mean_difference": -20.5, "mean_absolute_difference_as_percent_of_the_mean_size": 5.5, "mean_absolute_difference_in_changes_between_members_as_percent_of_their_mean_size": 34.3}, "r²SCAN-D4 against ωB97M-V": {"on_each_member's_sign": {"agree": 4, "disagree": 0}, "on_each_pair's_order": {"agree": 5, "disagree": 1}, "mean_difference": -31.3, "mean_absolute_difference_as_percent_of_the_mean_size": 8.6, "mean_absolute_difference_in_changes_between_members_as_percent_of_their_mean_size": 60.9}, "ωB97M(2) against ωB97M-V": {"on_each_member's_sign": {"agree": 4, "disagree": 0}, "on_each_pair's_order": {"agree": 5, "disagree": 1}, "mean_difference": 5.9, "mean_absolute_difference_as_percent_of_the_mean_size": 2.4, "mean_absolute_difference_in_changes_between_members_as_percent_of_their_mean_size": 33.1}}}, {"quantity": "the length of the bond that breaks, in Å", "methods_and_checks": ["Relaxed in PBE0-D3(BJ), in the DFT code. On 33 measured gas-phase bond lengths, PBE0-D3(BJ) is off by a mean of 0.009 Å (0.5%), and passes the marks that were set beforehand."], "members": [{"member": "Ti(NMe2)3(NiPr2)", "PBE0-D3(BJ)": 1.904}, {"member": "Zr(NMe2)3(NiPr2)", "PBE0-D3(BJ)": 2.047}, {"member": "Hf(NMe2)3(NiPr2)", "PBE0-D3(BJ)": 2.035}, {"member": "Si(NMe2)3(NiPr2)", "PBE0-D3(BJ)": 1.732}]}]}